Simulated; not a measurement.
{"formula": "TeSe2", "space_group": "R-3m", "property": "orbital make-up of the electronic states", "method": {"name": "r²SCAN+rVV10, with Löwdin's projections of the states", "program": "our DFT code", "known_error": "In our tests on 61 crystals, our DFT code and VASP agreed within 0.05 eV on a centre and 1 point on a share nine times in ten, but another choice of orbitals often changes a share by 10 to 60% of itself, and typically moves a centre by 0.1 eV, or by 0.3 for an early metal's d and 0.7 for a metal's p."}, "notes": ["Our DFT code projects the states on free atoms' orbitals, made orthogonal by Löwdin's method, and our own script averages over energy, so counts and shares are approximate.", "A shell's centre is the mean energy of the middle 80% of its filled states, over all its element's atoms, and its marks are the means around their 10% and 90% points. Its count includes its share of the bonds, so a formally empty shell has one too.", "Energies are from the valence-band top, and states are counted down to −17 eV. A shell may have gaps between its marks, so its centre is a mean and needn't be a level. Weight in a distant band can pull a mark far out, and the centre too.", "The shares of the highest filled and the lowest empty state are means over any states that are degenerate with them. Those within 0.3 eV can differ, since a flatter band nearby can outweigh that state.", "The rest of the states lies in shells that aren't named, such as most elements' outer s, or in no orbital, as between the atoms.", "These states are calculated without spin–orbit coupling, which would split Se 4p and Te 5p."], "caution": "The crystal's structure or ground state is in some doubt; see the notes after the results.", "values": {"filled_shells": {"Te 5s": {"electrons_per_atom": 2.0, "centre_eV": -11.59, "lower_mark_eV": -15.1, "upper_mark_eV": -3.1}, "Te 5p": {"electrons_per_atom": 3.2, "centre_eV": null, "lower_mark_eV": null, "upper_mark_eV": -3.2}, "Se 4p": {"electrons_per_atom": 4.4, "centre_eV": -2.64, "lower_mark_eV": -5.9, "upper_mark_eV": -0.8}}, "shares_within_0.3_eV_of_the_valence_band_top_percent": {"Se 4p": 82, "Te 5s": 13, "Te 5p": 2, "the rest": 3}, "shares_within_0.3_eV_of_the_conduction_band_bottom_percent": {"Te 5p": 54, "Se 4p": 31, "the rest": 15}, "shares_of_the_highest_filled_state_percent": {"Se 4p": 84, "Te 5s": 13, "the rest": 3}, "shares_of_the_lowest_empty_state_percent": {"Te 5p": 61, "Se 4p": 22, "the rest": 18}}, "structure": {"cell": {"a": 3.92, "c": 20.69}, "sites": [["Te", "3a", 0, 0, 0], ["Se", "6c", 0, 0, 0.4141]], "relaxed_in": "r²SCAN+rVV10", "starting_structure": "a calculated one from the Open Quantum Materials Database"}, "ground_state": {"method": "r²SCAN+rVV10", "program": "our DFT code", "energy_above_hull_meV_per_atom": 48, "magnetic_order": "none"}, "notes_on_the_results": {"notes": ["Part of Te 5p lies far down, among the s bands, which pull its lower mark down to −10.6 eV, and can pull its centre too, which comes out at −4.96 eV, so neither is given as a value.", "The remaining notes are on the crystal's structure and ground state.", "The crystal lies 48 meV per atom above another structure of this formula, one from the Materials Project in space group C2, whose strongest bonds, judged by their lengths, form chains.", "In r²SCAN+rVV10, a gap as narrow as this crystal's is often half the real one, or less."]}, "run_times": {"this_property": ["Our DFT code, r²SCAN+rVV10 single point with density of states (3 atoms, 9×9×9 k-mesh, 17×17×17 k-mesh for the density of states): 10 s on 16 vCPUs (AMD EPYC)."]}}